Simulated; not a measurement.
{"formula": "AgAuGa", "space_group": "P-6m2", "property": "electric field gradients and quadrupole couplings", "method": {"name": "r²SCAN", "program": "dft", "known_error": "These runs use's own PAW data, which differ from the ground state's."}, "notes": ["The gradients are for atoms at rest. Vzz is the tensor's principal value of largest size. A coupling is the size of eQVzz/h, for the isotope's tabulated quadrupole moment Q (Stone, IAEA, INDC(NDS)-0833, 2021).", "Spin–orbit coupling is left out, which can move the gradients at and beside Au. In our tests it moved some heavy elements' by next to nothing, and Bi's in Bi₂Se₃ by over half."], "caution": "Some of these results are doubtful; see the notes after them.", "structure": {"cell": {"a": 4.492, "c": 2.952}, "sites": [["Ag", "1a", 0, 0, 0], ["Au", "1d", "1/3", "2/3", 0.5], ["Ga", "1f", "2/3", "1/3", 0.5]], "relaxed_in": "r²SCAN", "starting_structure": "a calculated one from the Alexandria database"}, "values": {"sites": {"Ag": {"Vzz_1e21_V_per_m2": -0.19, "asymmetry": 0.0}, "Au": {"Vzz_1e21_V_per_m2": 3.36, "asymmetry": 0.0, "Vzz_axis": "along c", "isotope": "197Au", "quadrupole_coupling_size_MHz": 44.4, "highest_NQR_line_MHz": 22.2}, "Ga": {"Vzz_1e21_V_per_m2": 8.25, "asymmetry": 0.0, "isotope": "69Ga", "quadrupole_coupling_size_MHz": 34.1, "highest_NQR_line_MHz": 17.1}}}, "ground_state": {"method": "r²SCAN", "program": "dft", "energy_above_hull_meV_per_atom": 54, "magnetic_order": "none"}, "notes_on_the_results": {"notes": ["By Löwdin's projections in the DFT code, Au's d orbitals hold 9.67 electrons, and dxy + dx²−y² − (dxz + dyz)/2 − dz² is −0.08, with z along the axis of Vzz. These counts move charge from anions to cations, so they compare only between sites with like neighbours, and to about 0.03 electron. A positive imbalance makes Vzz more positive, but uneven p orbitals, which aren't counted, often outweigh it.", "The gradient at Au is less sure than the known error says. Those of linear gold(I) were 11 to 38% too small, and those of square-planar gold(III) up to 1.9 mm/s off, most of all where the measured one is near zero.", "At Ag and Ga, a coarser mesh of k-points may change the gradient by up to a quarter, or by 0.04 × 10²¹ V/m² where it is small."]}, "run_times": {"this_property": ["r²SCAN single point with electric field gradients (3 atoms, 23,750 k-points): 2.1 min on 4 vCPUs (Intel Xeon).", "r²SCAN single point with electric field gradients on a coarser k-mesh as a check (3 atoms, 9,072 k-points): 38 s on 4 vCPUs (Intel Xeon).", "r²SCAN single point (3 atoms, 4,950 k-points): 26 s on 4 vCPUs (AMD EPYC).", "Together these used 13 vCPU-minutes."]}}